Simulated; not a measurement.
{"series": "The residual resistivity of Ir (fcc) with Hf on sites of Ir", "what_changes": "their number", "about": "These values are gathered from the members' own records, and the series may have further members that aren't given here. A pair of members is compared in the methods that have both. The methods disagree on it if two put it in opposite orders, each by more than any stated margin, and it's otherwise too close to tell if one is within that margin. Signs are counted likewise. A percentage is null where the mean size is within the margin. Agreement between methods doesn't show that they're right.", "quantities": [{"quantity": "the residual resistivity, in µΩ·cm", "methods_and_checks": ["The Kubo–Greenwood formula on plane-wave DFT in VASP, with our own extrapolation from an added scattering rate η to none, in three random supercells of about 200 sites, with their atoms at rest after relaxations by a learned potential and then PBEsol. The cells' scatter leaves a value unsure by several per cent or more, in all the methods alike, so close members' order is unsure. We didn't calculate whether a crystal would hold so much disorder. We compared about 680 of our results with about 3 defects for each 100 sites, in PBEsol, with the dilute limit by another method and program, which they needn't match exactly. In hosts with ample carriers, about 530 defects with no spin gave a median of 0.99 times that limit, with four fifths between 0.78 and 1.22 times, and all between 0.3 and 2.5. Another 70 weak scatterers, whose limit is under 5 µΩ·cm, gave 0.8 to 2.3 times, and 34 that were run with spin 0.2 to 1.9. In semimetals and other hosts with few carriers, 46 gave 0.1 to 3.3 times. That leaves out the cases that we call unresolved and ten whose guests lay in another place, and no larger amount was compared. The functionals share these errors, so their spread is no bound on them. This method narrowly passed its lab check on crystals. r²SCAN (or PBEsol, for three with moments) was off by a factor of 1.32 on average, where our limit for passing is 1.35, against the measured residual resistivities of 21 crystals with 2 to 26% of vacancies or solutes. It gave 0.6 to 1.3 times the measured value, but 3.5 times for one nitride whose perfect crystal is unstable. It put in the right order all ten pairs that differ only in amount, and whose measured values differ by over 20%. None had interstitials or exchanged atoms, and none was of NiAl, TiN, Ru, Mo, Rh or Ir."], "members": [{"member": "2.9 for each 100 of all its sites", "note": "Spin–orbit coupling, which these values lack, raised the resistivity of a lone defect of their sort by 20% in our other runs.", "r²SCAN": 9.7, "PBEsol": 9.1, "LDA": 9.3}, {"member": "12.0 for each 100 of all its sites", "note": "Spin–orbit coupling, which these values lack, raised the resistivity of a lone defect of their sort by 20% in our other runs.", "r²SCAN": 46.4, "PBEsol": 44.8, "LDA": 44.3}], "agreement": {"margin": 2.0, "all methods": {"on_each_member's_sign": {"agree": 2, "disagree": 0}, "on_each_pair's_order": {"agree": 1, "disagree": 0}}, "PBEsol against r²SCAN": {"on_each_member's_sign": {"agree": 2, "disagree": 0}, "on_each_pair's_order": {"agree": 1, "disagree": 0}, "mean_difference": -1.1, "mean_absolute_difference_as_percent_of_the_mean_size": 3.9, "mean_absolute_difference_in_changes_between_members_as_percent_of_their_mean_size": 2.7}, "LDA against r²SCAN": {"on_each_member's_sign": {"agree": 2, "disagree": 0}, "on_each_pair's_order": {"agree": 1, "disagree": 0}, "mean_difference": -1.25, "mean_absolute_difference_as_percent_of_the_mean_size": 4.5, "mean_absolute_difference_in_changes_between_members_as_percent_of_their_mean_size": 4.6}}}]}